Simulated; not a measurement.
{"material": "amorphous Si₈₅Y₁₅ oxide", "family": "silicate, aluminate and oxynitride glasses", "design": {"Al": 0, "Mg": 0, "Sr": 0, "La": 0, "Y": 15, "Sc": 0, "Ta": 0, "Ti": 0, "nitrogen": 0}, "nominal_atomic_percent": {"Si": 29.06, "Y": 5.13, "O": 65.81}, "method": "A learned potential (a NEP fitted to r²SCAN) cooled 16 melts of about 398 atoms from 4080 K at 7 K/ps in LAMMPS. Anions were kept from pairing in the melts, and any percentage of N in the name is of the anions. The densities and neighbours are the potential's, at 300 K, over the 16 that stayed amorphous. The mean coordination counts the anions around a cation, which lie within 2.1 Å of Si and 3 Å of Y. The neighbours are counted in the same way. The rest are means over small cells, which the potential quenched faster. r²SCAN in the DFT code relaxed the atoms without spin, in a cell whose volume the potential had set, and HSE06 was run on the result. A gap lies between a cell's highest filled and lowest empty levels at Γ, so tail and defect states count. The formation energy is from the elements' crystals and O₂ and N₂ molecules, with no correction. The quench is many orders of magnitude faster than any real melt's, and the glass has no hydrogen or pores, so a deposited film may be denser or lighter. This composition may crystallise or unmix when it is really melted.", "check_against_measurements": {"summary": "This method's density was compared with 56 measurements on bulk silicate, aluminate and oxynitride glasses, of which 23 were new after the potential's last refit. It was 4% low on average and 11% low at worst, in the only glass with Ta, and a change between two glasses was off by 3.7% (root mean square). Only one glass had Ti, and every one with nitrogen also had Mg, Sr, Sc, Y or La. The number density is the same quantity over the known mean mass, so it has the same errors. No deposited film was compared, and nor was any gap, formation energy or coordination number.", "properties": {"density": {"bar": "met", "least_change_taken_as_resolved": "8%"}, "number density": {"bar": "met", "least_change_taken_as_resolved": "8%"}}}, "density_g_per_cm3": {"mean": 2.548, "standard_error": 0.01}, "atoms_per_nm3": {"mean": 66.012, "standard_error": 0.267}, "mean_coordination": {"mean": 4.29, "standard_error": 0.008}, "formation_energy_ev_per_atom": {"mean": -3.03, "standard_error": 0.005}, "r2scan_gap_ev": {"mean": 5.068, "standard_error": 0.085}, "hse06_gap_ev": {"mean": 6.151, "standard_error": 0.09}, "each_glass_density_g_per_cm3": [2.589, 2.478, 2.567, 2.519, 2.469, 2.6, 2.596, 2.553, 2.549, 2.547, 2.58, 2.507, 2.583, 2.542, 2.516, 2.567], "neighbours": {"Si": {"O": {"number": 4.001, "distance_angstrom": 1.627}}, "Y": {"O": {"number": 5.933, "distance_angstrom": 2.349}}}, "small_cells": {"asked": 6, "relaxed": 6, "with_hse06": 6, "whose_relaxation_ended_early": 0, "with_crystalline_order": 0}, "run_times": ["a learned potential's quench at 7 K/ps in LAMMPS, 4 melts to a run, 4 runs (398 to 400 atoms): 2,795 to 5,536 s each on 4 vCPUs (AMD EPYC, Intel Xeon).", "a learned potential's quench of 6 small cells in LAMMPS (79 atoms): 281 s on 4 vCPUs (AMD EPYC).", "r²SCAN relaxation, 6 runs (79 atoms): 19 to 45 s each on 16 vCPUs (AMD EPYC).", "r²SCAN single point, 6 runs (79 atoms): 5 to 10 s each on 16 vCPUs (AMD EPYC, Intel Xeon).", "HSE06 single point, 6 runs (79 atoms): 10 to 21 s each on 16 vCPUs (AMD EPYC, Intel Xeon)."]}